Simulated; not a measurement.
{"formula": "Ba5TeS4", "space_group": "C2/m", "property": "spin–orbit splittings at the band edges", "method": {"name": "r²SCAN with spin–orbit coupling", "program": "dft", "known_error": "In our tests on 11 semiconductors with no atom heavier than tellurium, r²SCAN's split-off energies were typically 5% under the measured ones (in Carrier and Wei, arXiv:cond-mat/0403409), while its gaps are usually too narrow, and its spin splittings have had only one test against measurement (Sakano et al., arXiv:1205.3005)."}, "notes": ["The bands, and so the gap, were made self-consistent with spin–orbit coupling, with no atom moved.", "The crystal has an inversion, which with time reversal keeps every level twofold, so no band's spins are split.", "Coordinates of k are in the reciprocal axes of the conventional cell.", "The remaining notes are on the crystal's structure and ground state.", "The gap in r²SCAN+rVV10 is typically 20 to 30% too narrow, by our tests.", "With spin–orbit coupling a gap in r²SCAN+rVV10 is usually too narrow, so it needn't be nearer the real one than the gap without."], "values": {"r²SCAN_gap_without_the_coupling_eV": 2.05, "r²SCAN_gap_with_the_coupling_eV": 1.94, "valence_top_at": "Γ", "conduction_bottom_at": "zone-boundary point k = (0.5, 0.5, 0)", "valence_spin_splitting_meV": 0, "valence_spin_splitting_coefficient_α_eV_Å": 0, "conduction_spin_splitting_meV": 0, "conduction_spin_splitting_coefficient_α_eV_Å": 0}, "structure": {"cell": {"a": 15.266, "b": 4.602, "c": 11.308, "beta": 119.46}, "sites": [["Ba", "2a", 0, 0, 0], ["Ba", "4i", 0.2048, 0, 0.8124], ["Ba", "4i", 0.3913, 0, 0.6101], ["Te", "2c", 0, 0, 0.5], ["S", "4i", 0.2019, 0, 0.2937], ["S", "4i", 0.4029, 0, 0.0996]], "relaxed_in": "r²SCAN+rVV10", "starting_structure": "a calculated one from the Alexandria database"}, "ground_state": {"method": "r²SCAN+rVV10", "program": "dft", "energy_above_hull_meV_per_atom": 28, "magnetic_order": "none"}, "notes_on_the_results": {"notes": ["Without the coupling, the valence edge at Γ has three levels within 289 meV. With it, the second pair of levels there lies 243 meV lower than the first, and the third 612 meV lower. The closest fit to one threefold level has a split-off energy of 445 meV. That doesn't count as a value, since without the coupling another level lies 648 meV lower, and the coupling here may be strong enough to mingle the two.", "Without the coupling, the conduction edge isn't a threefold level that lies clear of the other bands, so it gets no split-off energy."]}, "run_times": {"this_property": ["r²SCAN single point, 2 runs (10 atoms): 11 s (30 k-points) and 18 s (108 k-points) on 4 vCPUs (AMD EPYC).", "r²SCAN single point with band energies (10 atoms, 30 k-points, bands at 64 k-points): 26 s on 16 vCPUs (Intel Xeon).", "r²SCAN single point with band energies (10 atoms, 30 k-points, bands at 32 k-points): 18 s on 4 vCPUs (AMD EPYC).", "r²SCAN+SOC single point with band energies (10 atoms, 30 k-points, with a search for the band edges over many further k-points): 23 s on 16 vCPUs (AMD EPYC).", "Together these used 16 vCPU-minutes."]}}